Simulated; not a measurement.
{"formula": "K2WCl4F2", "space_group": "C2/m", "property": "magnetic ordering temperature, exchange couplings and magnons", "method": {"name": "r²SCAN+U+rVV10 (U = 3 eV on W) fit to collinear orders' energies, with a classical Monte Carlo", "program": "The DFT code and UppASD 6.0.2", "known_error": "On oxides and fluorides with a U it was mostly too low, and came within a quarter of the measured ordering temperature for 7 of 9 in our first test but only 1 of 11 in a second, where it gave 0.1 to 2 times the measured one, and it was far too high for a ferromagnetic iodide."}, "notes": ["The couplings are from the energies of collinear orders, with the relaxed crystal held. 18 runs were made, in cells of up to 36 atoms. The k-meshes have 12 to 36 points.", "The Curie–Weiss temperature is much rougher than an ordering temperature, and can have the wrong sign where couplings compete.", "A coupling's neighbours are the number of such pairs that an atom of its first site has, on average.", "With the same couplings, quantum spins S would have mean-field and Curie–Weiss temperatures (S + 1)/S times as large as these classical ones.", "With a U the couplings and magnons may still be too strong. Classical spins order too low, which can hide that in the temperature.", "The values leave out spin–orbit coupling.", "The remaining notes are on the crystal's structure and ground state.", "The magnetic orders were compared without spin–orbit coupling, which is strong on W, and can change which is lowest.", "r²SCAN+U+rVV10 can choose the wrong magnetic order, or give one to a crystal that really has none."], "caution": "Some of these results are doubtful; see the notes after them.", "structure": {"cell": {"a": 10.83, "b": 6.92, "c": 5.423, "beta": 101.07}, "sites": [["K", "4i", 0.3334, 0, 0.6814], ["W", "2a", 0, 0, 0], ["Cl", "8j", 0.1005, 0.2491, 0.7981], ["F", "4i", 0.1432, 0, 0.2773]], "relaxed_in": "r²SCAN+U+rVV10 (U = 3 eV on W)", "starting_structure": "a calculated one from the Alexandria database"}, "values": {"neel_temperature_K": 3.6, "mean_field_temperature_K": 12, "curie_weiss_temperature_K": -12, "model_keeps_the_order": true, "magnon_bandwidth_meV": 3.2, "fastest_magnon_speed_km_per_s": 3.2, "mean_spins_with_what_they_induce_μB": {"W": 2.0}, "chief_couplings": [{"pair": "W–W", "distance_Å": 5.42, "neighbours": 2, "spins": "opposed", "J_meV": -0.15}, {"pair": "W–W", "distance_Å": 6.43, "neighbours": 4, "spins": "half opposed", "J_meV": 0.02}, {"pair": "W–W", "distance_Å": 6.92, "neighbours": 2, "spins": "opposed", "J_meV": -1.43}, {"pair": "W–W", "distance_Å": 7.71, "neighbours": 4, "spins": "half opposed", "J_meV": -0.01}, {"pair": "W–W", "distance_Å": 8.79, "neighbours": 4, "spins": "parallel", "J_meV": 0.0}]}, "ground_state": {"method": "r²SCAN+U+rVV10", "program": "dft", "energy_above_hull_meV_per_atom": 0, "magnetic_order": "antiferromagnetic"}, "notes_on_the_results": {"notes": ["They are fitted to E = −Σ J e·e over pairs of unit vectors, so a positive J favours parallel spins. There are 6 couplings, out to 9.1 Å, which take in those of longer bonds. Of the couplings, 1 is too small to tell from none, and taken as none. The fit misses the energies by 0.00 meV per spin, where those energies span 3.2 meV per spin.", "All of one atom's couplings add up to: W +3.18 meV. In such a sum each counts as positive where it favours this order. In the model, parallel spins lie 3.1 meV per spin above this order, with the structure held.", "In the model this order is stable against every small turn, so no spiral, canting or other order lies lower.", "In one direction its order has next to no stiffness, since its layers or chains are hardly coupled or since couplings cancel, and a lone layer or chain of such spins never quite orders. So the Monte Carlo's figure is only an estimate: the temperature at which the order spreads across the finite sample that was simulated, or across one of its layers. Whether and where the real crystal orders would depend on its anisotropy and on quantum fluctuations, which are left out.", "The magnons are from linear spin-wave theory without anisotropy. The long waves' speed in the slowest direction couldn't be settled.", "The remaining notes are on the crystal's structure and ground state.", "The gap in r²SCAN+U+rVV10 may be too narrow, but a U on Mo or W can also open a gap in a crystal that is really a metal."]}, "run_times": {"this_property": ["r²SCAN+U+rVV10 single point, 18 runs (spin-polarised): from 4 s (18 atoms, 30 k-points) to 49 s (36 atoms, 18 k-points) on 16 vCPUs, summing to 4.8 min.", "UppASD, classical Heisenberg Monte Carlo temperature scan with the model's ground state and spin waves (2 spins and 16 couplings per cell, supercells of some thousands of spins): 21 s on 16 vCPUs (Intel Xeon).", "Together these used 83 vCPU-minutes."]}}